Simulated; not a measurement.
{"formula": "SrNb(PO4)2", "space_group": "C2/m", "property": "Bader charges", "method": {"name": "r²SCAN, with Bader's analysis of the density", "program": "our DFT code", "known_error": "In our tests on over 100 crystals, our DFT code's and VASP's mean charges of an element differed by 0.01 e in the median, and by about 0.3 e at most, in perchlorates, where our DFT code's match a calculation with all the electrons."}, "notes": ["Sites are numbered by element in the order of the structure's list, and are given only where an element's atoms differ by 0.05 e or more.", "A Bader charge is not an oxidation state: in a salt it's usually smaller, and in an alloy it also counts how the atoms share the space.", "Our own script averages the atoms' charges, and gives any maximum of the density on a bond between two like atoms of a non-metal or metalloid to those atoms.", "The remaining notes are on the crystal's structure and ground state.", "r²SCAN can choose the wrong magnetic order, or give one to a crystal that really has none."], "caution": "The crystal's structure or ground state is in some doubt; see the notes after the results.", "structure": {"cell": {"a": 8.215, "b": 5.306, "c": 7.538, "beta": 93.9}, "sites": [["Sr", "2a", 0, 0, 0], ["Nb", "2c", 0, 0, 0.5], ["P", "4i", 0.3657, 0, 0.7268], ["O", "4i", 0.2335, 0, 0.5691], ["O", "4i", 0.2978, 0, 0.9069], ["O", "8j", 0.0307, 0.2596, 0.2953]], "relaxed_in": "r²SCAN", "starting_structure": "a calculated one from the Alexandria database"}, "values": {"mean_charges_e": {"Sr": 1.73, "Nb": 2.62, "P": 3.88, "O": -1.51}, "charges_of_unlike_sites_e": {"O1": -1.45, "O2": -1.57, "O3": -1.52}, "mean_basin_volumes_Å3": {"Sr": 17.9, "Nb": 10.5, "P": 2.8, "O": 16.0}}, "ground_state": {"method": "r²SCAN", "program": "our DFT code", "energy_above_hull_meV_per_atom": 33, "magnetic_order": "antiferromagnetic", "kind_of_order_is_decided_in_this_method": false}, "notes_on_the_results": {"notes": ["The remaining notes are on the crystal's structure and ground state.", "The crystal's relaxation began in space group P-3m1 with 12 atoms in the primitive cell, and didn't keep that symmetry.", "The magnetic order is undecided, since the states that were compared may fill their orbitals differently.", "Against the structure on which the magnetic orders were first compared, the lowest one's relaxation strains the crystal by up to 10.0% and shifts atoms by up to 0.96 Å.", "Without a U, the gap in r²SCAN of a compound with moments on an open d shell can be several times too narrow."]}, "run_times": {"this_property": ["Our DFT code, r²SCAN single point with Bader charges (24 atoms, 128 k-points, spin-polarised): 42 s on 16 vCPUs (AMD EPYC)."]}}